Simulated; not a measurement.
{"material": "amorphous In₃₅Sn₂₇Ge₂₃Zn₁₅ oxide", "family": "amorphous oxide semiconductors", "design": {"base": "In", "second": "Zn", "second_percent": 15, "third": "Sn", "third_percent": 27, "fourth": "Ge", "fourth_percent": 23}, "nominal_atomic_percent": {"Ge": 8.6, "In": 13.08, "O": 62.62, "Sn": 10.09, "Zn": 5.61}, "method": "One cell of this glass, which learned potentials quenched from the melt and DFT then relaxed. One cell's values scatter about the glass's. Springs kept the hot anions from pairing. So fast a quench leaves more disorder than a real glass has, and the composition may really crystallise or unmix. VASP then calculated the cells in r²SCAN+rVV10 at one k-point, without spin. A cell counts as relaxed if no force is over 0.15 eV/Å. A learned potential proposes how the ions follow a strain or a field, and directions in which it slides are pinned. That can leave one cell's modulus a fifth too high. The moduli are Voigt's averages, an upper bound. Neighbours are counted within 1.32 times the cation's usual distance to its three nearest anions, and their means are over the cations. The mean bond length averages each kind of bond's median. The formation energy is from the elements' crystals and molecules, whose runs had their own cutoff and k-meshes, with no correction. The electrons' responses are plain r²SCAN's. The spectrum is of independent electrons on a finer mesh, with the empty bands raised by HSE06's shift. Tauc's line is fitted where α is 30,000 to 200,000 per cm, and no gap is given where it ends well below the cells' lowest transitions. The index is at 633 nm, from ε∞ in a finite field, with that spectrum's dispersion.", "check_against_measurements": {"summary": "Against measurements on dense films and bulk glasses of oxides and oxynitrides, this method's mean error, and its root-mean-square error in a change, were: density 1% low and 5% (45 cases); Young's modulus 18% low and 21% (29 cases); index 1% high and 3% (34 cases); dielectric constant κ 3% low and 37% (76 cases); Tauc gap 13% low and 23% (31 cases, and 1 with no value). Over amorphous materials of all sorts, they were 1% high and 2% for 50 bond lengths, and 1% high and 13% for 53 coordination numbers. No formation energy or thermal conductivity was compared.", "properties": {"density": {"bar": "met", "least_change_taken_as_resolved": "12%"}, "Young's modulus": {"bar": "missed, with an error in a change of 21% (23% among films), against a bar of 11% and 64% for predicting no change", "least_change_taken_as_resolved": "26%"}, "refractive index": {"bar": "missed, with an error in a change of 4.1% among films, against a bar of 3.5% and 19% for predicting no change", "least_change_taken_as_resolved": "7%"}, "dielectric constant κ": {"bar": "missed, with an error in a change of 37% (45% among films), against a bar of 15% and 90% for predicting no change", "least_change_taken_as_resolved": "57%"}, "mean bond length": {"bar": "missed, with an error in a change of 2.7% among films, against a bar of 2% and 22% for predicting no change", "least_change_taken_as_resolved": "4%"}, "mean coordination number": {"bar": "missed, with an error in a change of 13% (15% among films), against a bar of 10% and 69% for predicting no change", "least_change_taken_as_resolved": "17%"}}}, "atoms_in_the_cell": {"Ge": 9, "In": 14, "O": 65, "Sn": 10, "Zn": 6}, "density_g_per_cm3": 6.111, "youngs_modulus_gpa": 104.496, "mean_coordination": 5.231, "mean_bond_length_angstrom": 2.042, "formation_energy_ev_per_atom": -1.736, "bulk_modulus_gpa": 104.046, "shear_modulus_gpa": 39.207, "failures": [], "structure_from_the_learned_potential": {"cubic_cell_side_angstrom": 11.002, "positions_angstrom": {"Ge": [[6.686, 3.523, 0.203], [1.633, 2.849, 10.907], [0.357, 7.215, 0.853], [0.141, 5.705, 5.974], [0.705, 1.737, 2.359], [8.967, 6.415, 8.914], [5.903, 8.545, 8.358], [6.738, 2.01, 6.692], [8.005, 4.9, 5.612]], "In": [[10.661, 0.605, 5.512], [3.074, 4.729, 4.953], [3.776, 5.031, 10.751], [2.316, 10.697, 3.772], [5.883, 4.712, 3.177], [9.652, 3.217, 8.051], [1.267, 4.601, 2.486], [0.424, 8.684, 8.691], [5.686, 10.293, 5.542], [3.051, 6.56, 7.738], [7.26, 7.901, 3.397], [6.558, 6.839, 0.319], [2.883, 10.232, 7.537], [9.054, 4.548, 2.307]], "O": [[6.569, 0.894, 1.801], [9.105, 1.524, 9.154], [5.632, 2.849, 7.815], [4.856, 9.606, 7.43], [2.944, 3.088, 6.225], [0.515, 9.88, 4.577], [5.405, 6.845, 3.6], [5.315, 6.978, 7.798], [6.051, 1.432, 5.205], [10.641, 3.226, 2.679], [6.268, 9.925, 3.553], [1.205, 1.551, 4.117], [4.466, 3.539, 4.043], [10.885, 2.453, 6.622], [2.115, 2.727, 1.777], [9.977, 9.831, 9.652], [8.319, 3.275, 0.785], [1.007, 4.964, 4.654], [10.813, 7.333, 5.386], [3.686, 0.065, 5.319], [3.363, 1.189, 8.116], [6.796, 8.472, 5.701], [5.393, 4.001, 1.262], [1.889, 8.371, 7.169], [9.016, 1.109, 4.332], [10.75, 5.874, 1.816], [10.284, 8.484, 1.401], [1.153, 0.257, 7.088], [9.183, 10.911, 1.545], [1.996, 7.78, 1.22], [0.17, 7.073, 10.123], [1.026, 3.041, 9.138], [1.643, 4.674, 0.108], [2.901, 8.652, 3.954], [6.412, 2.136, 10.235], [8.004, 3.196, 6.65], [8.409, 7.283, 10.369], [6.45, 4.983, 10.113], [3.405, 2.824, 10.517], [6.209, 5.049, 5.974], [9.671, 4.843, 6.328], [4.526, 6.674, 0.854], [2.986, 5.618, 2.913], [7.808, 4.128, 3.991], [4.564, 10.973, 10.379], [7.147, 8.737, 1.31], [7.478, 5.997, 2.046], [6.971, 0.434, 7.402], [1.067, 10.983, 2.072], [4.231, 9.241, 1.426], [2.177, 9.618, 9.545], [4.025, 4.778, 8.63], [5.431, 8.446, 10.074], [8.882, 9.164, 3.936], [7.723, 5.789, 7.851], [0.204, 1.896, 0.452], [7.507, 10.487, 10.357], [3.581, 6.516, 5.771], [2.887, 6.856, 9.756], [9.525, 10.096, 6.776], [1.145, 5.527, 7.436], [9.84, 7.46, 7.781], [9.783, 4.881, 9.321], [8.282, 6.582, 4.939], [7.587, 8.837, 8.197]], "Sn": [[1.7, 2.179, 7.422], [7.844, 0.136, 3.162], [4.674, 1.717, 9.44], [5.914, 4.932, 8.044], [3.37, 8.546, 10.708], [5.884, 10.386, 0.719], [8.859, 9.264, 0.238], [8.492, 10.693, 8.487], [8.942, 8.309, 5.935], [3.687, 7.462, 2.598]], "Zn": [[5.497, 6.955, 5.677], [1.483, 8.29, 5.243], [9.273, 1.531, 0.129], [10.578, 9.796, 2.857], [0.739, 5.235, 9.391], [4.127, 1.982, 5.106]]}}, "structure_relaxed_by_dft": {"cubic_cell_side_angstrom": 10.987, "positions_angstrom": {"Ge": [[6.68, 3.507, 0.201], [1.63, 2.839, 10.889], [0.366, 7.2, 0.846], [0.15, 5.689, 5.964], [0.698, 1.715, 2.343], [8.957, 6.415, 8.896], [5.903, 8.536, 8.351], [6.721, 2.008, 6.671], [7.989, 4.896, 5.621]], "In": [[10.648, 0.609, 5.5], [3.093, 4.731, 4.946], [3.767, 5.03, 10.752], [2.316, 10.665, 3.75], [5.878, 4.706, 3.171], [9.645, 3.224, 8.041], [1.267, 4.58, 2.491], [0.422, 8.699, 8.664], [5.681, 10.274, 5.54], [3.044, 6.562, 7.741], [7.261, 7.876, 3.384], [6.559, 6.828, 0.313], [2.874, 10.226, 7.49], [9.046, 4.541, 2.318]], "O": [[6.544, 0.897, 1.808], [9.096, 1.529, 9.13], [5.609, 2.845, 7.794], [4.846, 9.595, 7.429], [2.934, 3.086, 6.208], [0.523, 9.86, 4.573], [5.404, 6.833, 3.595], [5.305, 6.962, 7.81], [6.039, 1.42, 5.182], [10.618, 3.206, 2.674], [6.26, 9.892, 3.557], [1.205, 1.532, 4.101], [4.467, 3.525, 4.029], [10.863, 2.464, 6.594], [2.112, 2.71, 1.765], [9.965, 9.826, 9.643], [8.31, 3.26, 0.795], [1.015, 4.928, 4.649], [10.804, 7.314, 5.357], [3.67, 0.042, 5.32], [3.347, 1.186, 8.095], [6.79, 8.464, 5.728], [5.38, 3.995, 1.257], [1.887, 8.359, 7.158], [8.958, 1.106, 4.378], [10.738, 5.865, 1.821], [10.27, 8.466, 1.399], [1.123, 0.254, 7.091], [9.169, 10.897, 1.562], [2.0, 7.782, 1.219], [0.168, 7.078, 10.096], [1.017, 3.038, 9.123], [1.638, 4.673, 0.111], [2.915, 8.633, 3.943], [6.401, 2.12, 10.213], [7.981, 3.204, 6.656], [8.398, 7.281, 10.355], [6.465, 4.968, 10.085], [3.405, 2.821, 10.493], [6.178, 5.049, 5.965], [9.663, 4.839, 6.333], [4.544, 6.654, 0.866], [2.984, 5.613, 2.908], [7.799, 4.118, 3.994], [4.548, 10.958, 10.362], [7.143, 8.724, 1.31], [7.479, 5.986, 2.04], [6.951, 0.435, 7.398], [1.078, 10.942, 2.044], [4.229, 9.243, 1.43], [2.165, 9.633, 9.52], [4.009, 4.776, 8.63], [5.426, 8.45, 10.07], [8.875, 9.146, 3.935], [7.713, 5.782, 7.823], [0.197, 1.876, 0.439], [7.503, 10.494, 10.35], [3.564, 6.527, 5.766], [2.896, 6.871, 9.76], [9.507, 10.086, 6.764], [1.152, 5.516, 7.43], [9.834, 7.456, 7.754], [9.764, 4.88, 9.321], [8.269, 6.576, 4.935], [7.591, 8.829, 8.21]], "Sn": [[1.686, 2.182, 7.406], [7.822, 0.14, 3.168], [4.661, 1.712, 9.412], [5.901, 4.925, 8.035], [3.359, 8.58, 10.688], [5.882, 10.372, 0.709], [8.851, 9.256, 0.241], [8.485, 10.686, 8.476], [8.94, 8.299, 5.921], [3.695, 7.449, 2.583]], "Zn": [[5.483, 6.961, 5.673], [1.501, 8.258, 5.224], [9.248, 1.529, 0.128], [10.566, 9.76, 2.857], [0.738, 5.231, 9.382], [4.102, 1.968, 5.089]]}}, "run_times": ["melt and quench on the learned potential PET-MAD-S 1.6 (with VASP's single points, to correct its pressure), 6 runs (97 to 104 atoms): 2,899 to 5,996 s each on 16 vCPUs (AMD EPYC, Intel Xeon).", "r²SCAN+rVV10 relaxation in VASP, 6 runs (97 to 104 atoms): 694 to 2,972 s each on 16 vCPUs (AMD EPYC, Intel Xeon).", "r²SCAN response to a field in VASP, 4 runs (97 to 104 atoms): 1,528 to 2,934 s each on 16 vCPUs (AMD EPYC, Intel Xeon).", "r²SCAN+rVV10 force constants in VASP, 4 runs (97 to 104 atoms): 2,004 to 2,540 s each on 16 vCPUs (AMD EPYC, Intel Xeon).", "r²SCAN+rVV10 elastic constants in VASP, 6 runs (97 to 104 atoms): 2,692 to 5,313 s each on 16 vCPUs (AMD EPYC).", "HSE06 levels in VASP, 4 runs (97 to 104 atoms): 279 to 556 s each on 16 vCPUs (AMD EPYC).", "r²SCAN optical spectrum in VASP, 4 runs (97 to 104 atoms): 996 to 2,529 s each on 16 vCPUs (AMD EPYC, Intel Xeon)."]}